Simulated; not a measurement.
{"formula": "ZnBeO2", "space_group": "I-42d", "property": "surface energy and band edges", "of": {"face": "(1 0 2)", "termination": "O, with Zn2Be2O2 at 0.18 Å beneath it as cut"}, "method": {"name": "r²SCAN on a slab, with HSE06 for the band edges that are marked so", "program": "dft", "known_error": "In our tests on ten faces, ionisation energies were on average 0.4 eV off in HSE06 and 0.8 in r²SCAN, and up to 1.1 and 1.7 too low (MgO), and seven faces' affinities 0.3 and 0.4 eV off on average, and up to 0.9 and 1.2; the surface energy is untested."}, "notes": ["The cut breaks 8.1 Be–O (1.66 Å) and 8.1 Zn–O (1.97 Å) bonds per nm², for the two new faces together.", "The slab is bare and stoichiometric. A learned potential (PET-OMat) chose its cut and starting positions, from which r²SCAN relaxed it, with its middle held. A reconstruction may have been missed.", "The remaining notes are on the crystal's structure and ground state.", "The gap in r²SCAN is typically 20 to 30% too narrow, by our tests."], "values": {"surface_energy_J_per_m2": 1.31, "ionisation_energy_eV": 6.7, "electron_affinity_eV": 3.33, "ionisation_energy_hse06_eV": 7.5, "electron_affinity_hse06_eV": 2.87, "gap_at_face_eV": 3.37, "tensile_surface_stress_averaged_over_directions_N_per_m": -0.6, "outer_atoms_move_out_from_slab_middle_A": {"O": -0.04}}, "structure": {"cell": {"a": 4.256, "c": 7.915}, "sites": [["Zn", "4a", 0, 0, 0], ["Be", "4b", 0, 0, 0.5], ["O", "8d", 0.312, 0.25, 0.125]], "relaxed_in": "r²SCAN", "starting_structure": "a calculated one from the Materials Project", "slab": {"atoms": 96, "thickness_A": 17.4, "surface_cell": {"a": 4.26, "b": 11.62, "gamma": 90.0}}}, "ground_state": {"method": "r²SCAN", "program": "dft", "energy_above_hull_meV_per_atom": 43, "magnetic_order": "none"}, "run_times": {"this_property": ["The learned potential PET-OMat, first guess at the structure, which DFT may not use (8 atoms): 7 s on 4 vCPUs (Intel Xeon).", "The learned potential PET-OMat, screening and relaxations of candidate slabs, 3 runs (at most 128 atoms): from 39 s (1 face) to 5.6 min (13 faces) on 16 vCPUs (AMD EPYC), summing to 7.7 min.", "r²SCAN relaxation in a fixed cell, 2 runs (cell with vacuum, 4 steps): 41 s (64 atoms, 8 k-points) and 65 s (32 atoms, 16 k-points) on 4 vCPUs (Intel Xeon).", "r²SCAN single point, 4 runs: from 4 s (8 atoms, 200 k-points) to 42 s (64 atoms, 10 k-points, cell with vacuum) on 4 vCPUs, summing to 82 s.", "r²SCAN relaxation in a fixed cell, 4 runs (cell with vacuum): from 18 s (48 atoms, 16 k-points, 4 steps) to 31 s (96 atoms, 8 k-points, 4 steps) on 16 vCPUs (AMD EPYC), summing to 96 s.", "r²SCAN single point, 5 runs (cell with vacuum): from 15 s (64 atoms, 6 k-points) to 29 s (96 atoms, 10 k-points) on 16 vCPUs (AMD EPYC), summing to 1.8 min.", "r²SCAN single point, 3 runs: from 13 s (16 atoms, 105 k-points) to 26 s (48 atoms, 6 k-points, cell with vacuum) on 4 vCPUs (AMD EPYC), summing to 57 s.", "r²SCAN single point with band energies, 3 runs (cell with vacuum): from 40 s (48 atoms, 25 k-points, bands at 38 k-points) to 62 s (96 atoms, 10 k-points, bands at 21 k-points) on 16 vCPUs (AMD EPYC), summing to 2.6 min.", "r²SCAN single point with band energies, 2 runs (8 atoms, bands at 1 k-point): 5 s (75 k-points) and 5 s (5×5×5 k-mesh) on 4 vCPUs (AMD EPYC).", "HSE06 single point with band energies (8 atoms, 75 k-points, bands at 1 k-point): 7 s on 16 vCPUs (AMD EPYC).", "HSE06 single point, 3 runs (cell with vacuum): from 28 s (32 atoms, 9 k-points) to 86 s (64 atoms, 6 k-points) on 16 vCPUs (AMD EPYC), summing to 2.7 min.", "Together these used 4.7 vCPU-hours.", "These runs were for 3 cuts of its faces together."]}}